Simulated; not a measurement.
{"formula": "Ba2ZnAsN", "space_group": "P2_1/m", "property": "infrared spectrum", "method": {"name": "r²SCAN+rVV10, from the harmonic vibrations at Γ and the Born charges, with the response to a field in r²SCAN", "program": "dft", "known_error": "In our tests of r²SCAN on 200 measured infrared and Raman lines of 41 crystals, half of the frequencies were within 1.6% and nine in ten within 7%, soft ones worst, but no intensity was compared with a measurement."}, "notes": ["By symmetry, the optical modes are 10Ag + 5Bg, seen in Raman spectra alone; and 4Au + 8Bu, seen in infrared spectra alone.", "Only a few kinds of bond are examined in naming a mode's motion, so it may also stretch others.", "The lines are at their harmonic, transverse frequencies. Stability away from Γ wasn't calculated. Intensities are areas, averaged over directions and for a mole of the formula as it's written. A relative one has the largest as 100, and is null where symmetry forbids the line. Brackets give the direction of the field that is absorbed. Only the main shares of the kinetic energy are given."], "caution": "The crystal's structure or ground state is in some doubt; see the notes after the results.", "values": {"infrared_active_lines": 12, "strongest_line_cm-1": 543, "its_intensity_km_per_mol": 1328, "total_intensity_km_per_mol": 3874, "highest_polar_longitudinal_frequency_cm-1": 604, "lines": [{"frequency_cm-1": 56, "symmetry": "Ag", "relative_intensity": null, "raman_active": true, "kinetic_energy": "Ba 68%, Zn 20%"}, {"frequency_cm-1": 63, "symmetry": "Bg", "relative_intensity": null, "raman_active": true, "kinetic_energy": "Ba 80%"}, {"frequency_cm-1": 68, "symmetry": "Au (∥ b)", "relative_intensity": 0, "raman_active": false, "kinetic_energy": "Ba 98%"}, {"frequency_cm-1": 73, "symmetry": "Ag", "relative_intensity": null, "raman_active": true, "kinetic_energy": "Ba 53%, As 41%"}, {"frequency_cm-1": 75, "symmetry": "Bg", "relative_intensity": null, "raman_active": true, "kinetic_energy": "Ba 88%"}, {"frequency_cm-1": 77, "symmetry": "Bu (⊥ b)", "relative_intensity": 0, "raman_active": false, "kinetic_energy": "Ba 95%"}, {"frequency_cm-1": 84, "symmetry": "Ag", "relative_intensity": null, "raman_active": true, "kinetic_energy": "Ba 58%, As 22%, Zn 17%"}, {"frequency_cm-1": 94, "symmetry": "Au (∥ b)", "relative_intensity": 16, "raman_active": false, "kinetic_energy": "Ba 37%, As 37%, Zn 24%"}, {"frequency_cm-1": 96, "symmetry": "Bg", "relative_intensity": null, "raman_active": true, "kinetic_energy": "As 43%, Ba 30%, Zn 27%"}, {"frequency_cm-1": 97, "symmetry": "Bu (⊥ b)", "relative_intensity": 14, "raman_active": false, "kinetic_energy": "As 70%, Ba 28%"}, {"frequency_cm-1": 102, "symmetry": "Ag", "relative_intensity": null, "raman_active": true, "kinetic_energy": "Ba 55%, As 43%"}, {"frequency_cm-1": 114, "symmetry": "Ag", "relative_intensity": null, "raman_active": true, "kinetic_energy": "Ba 65%, As 26%"}, {"frequency_cm-1": 115, "symmetry": "Bu (⊥ b)", "relative_intensity": 18, "raman_active": false, "kinetic_energy": "As 46%, Ba 38%"}, {"frequency_cm-1": 124, "symmetry": "Bu (⊥ b)", "relative_intensity": 2, "raman_active": false, "kinetic_energy": "Ba 67%, Zn 21%"}, {"frequency_cm-1": 129, "symmetry": "Ag", "relative_intensity": null, "raman_active": true, "kinetic_energy": "Ba 48%, Zn 35%, As 16%"}, {"frequency_cm-1": 141, "symmetry": "Bu (⊥ b)", "relative_intensity": 0, "raman_active": false, "kinetic_energy": "Zn 55%, Ba 37%"}, {"frequency_cm-1": 144, "symmetry": "Ag", "relative_intensity": null, "raman_active": true, "kinetic_energy": "Ba 47%, Zn 46%"}, {"frequency_cm-1": 186, "symmetry": "Au (∥ b)", "relative_intensity": 42, "raman_active": false, "kinetic_energy": "Zn 60%, As 36%", "motion": "stretches Zn–As"}, {"frequency_cm-1": 190, "symmetry": "Bg", "relative_intensity": null, "raman_active": true, "kinetic_energy": "Zn 51%, As 47%", "motion": "stretches Zn–As"}, {"frequency_cm-1": 206, "symmetry": "Ag", "relative_intensity": null, "raman_active": true, "kinetic_energy": "Zn 59%, As 30%", "motion": "shifts ZnN groups"}, {"frequency_cm-1": 217, "symmetry": "Bu (⊥ b)", "relative_intensity": 0, "raman_active": false, "kinetic_energy": "Zn 62%, As 27%", "motion": "shifts ZnN groups"}, {"frequency_cm-1": 232, "symmetry": "Au (∥ b)", "relative_intensity": 52, "raman_active": false, "kinetic_energy": "N 90%", "motion": "turns ZnN groups"}, {"frequency_cm-1": 236, "symmetry": "Bg", "relative_intensity": null, "raman_active": true, "kinetic_energy": "N 98%", "motion": "turns ZnN groups"}, {"frequency_cm-1": 279, "symmetry": "Bu (⊥ b)", "relative_intensity": 47, "raman_active": false, "kinetic_energy": "N 94%", "motion": "turns ZnN groups"}, {"frequency_cm-1": 281, "symmetry": "Ag", "relative_intensity": null, "raman_active": true, "kinetic_energy": "N 90%", "motion": "turns ZnN groups"}, {"frequency_cm-1": 543, "symmetry": "Bu (⊥ b)", "relative_intensity": 100, "raman_active": false, "kinetic_energy": "N 90%", "motion": "stretches Zn–N"}, {"frequency_cm-1": 553, "symmetry": "Ag", "relative_intensity": null, "raman_active": true, "kinetic_energy": "N 90%", "motion": "stretches Zn–N"}]}, "structure": {"cell": {"a": 7.117, "b": 4.17, "c": 9.127, "beta": 108.38}, "sites": [["Ba", "2e", 0.1846, 0.25, 0.379], ["Ba", "2e", 0.2083, 0.25, 0.9636], ["Zn", "2e", 0.5405, 0.25, 0.7502], ["As", "2e", 0.6603, 0.25, 0.3015], ["N", "2e", 0.8237, 0.25, 0.8279]], "relaxed_in": "r²SCAN+rVV10", "starting_structure": "a calculated one from the Alexandria database"}, "ground_state": {"method": "r²SCAN+rVV10", "program": "dft", "energy_above_hull_meV_per_atom": 0, "magnetic_order": "none"}, "notes_on_the_results": {"notes": ["The Born charges, as means over directions and each element's atoms, are 2.73 for Ba, 1.38 for Zn, −3.08 for As and −3.75 for N. A line's dipole needn't follow from the mean Born charges, since their principal values run from −0.08 to 2.64 for Zn, from −4.12 to −2.46 for As and from −4.46 to −2.96 for N.", "The remaining notes are on the crystal's structure and ground state.", "At its size, the gap in r²SCAN+rVV10 is typically 20 to 40% too narrow, by our tests, and can be under half the real one."]}, "run_times": {"this_property": ["r²SCAN+rVV10 finite-difference Γ-point phonons with their ground state (10 atoms, 96 k-points): 3.0 min on 16 vCPUs (Intel Xeon).", "r²SCAN DFPT permittivity and Born charges with their ground state (10 atoms, 96 k-points, 260-point k-mesh for the density and further k-points of its own for the field's response): 1.9 min on 16 vCPUs (AMD EPYC).", "Together these used 79 vCPU-minutes."]}}